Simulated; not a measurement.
{"formula": "KSi2P3", "space_group": "C2/c", "property": "point defect", "of": {"defect": "Dy on K's site", "site": ["K", "8f", 0.1703, 0.4371, 0.432]}, "method": {"name": "r²SCAN supercell at one k-point, searched from several starting structures in PBEsol, corrected for its size, and set against HSE06's band edges, with the 4f electrons of Dy held in the core, as many as Dy³⁺ has", "program": "VASP 6.6.1, with our DFT code for the band edges and the permittivity, and pydefect 0.10.1 for the correction", "known_error": "This sort of defect wasn't checked systematically, but donors' levels deeper than 0.1 eV were 0.4 eV from measured ones on average, and anion vacancies' 0.6 eV; any level at which the 4f shell of Dy gains or loses an electron is missing, and so is any charge that needs one; formation energies were 0.5 eV off for Schottky and Frenkel pairs, nearly all in halides, and a like calculation of neutral oxygen vacancies was 0.8 eV off."}, "notes": ["Charges from +2 to 0 were calculated, in a supercell of 96 atoms whose images lie 10.2 Å apart. There, at one mean-value k-point, away from Γ, VASP relaxed twelve defect structures with PBEsol, and then, with r²SCAN, the best at each charge that the defect held. A relaxation stops, often at its first step in the second functional, once it is predicted to gain under 4 meV more in the first or 8 meV in the second, and that gain is counted. One that runs out of steps may have up to 50 meV left. The size correction (after Kumagai and Oba) uses a static permittivity of 8.9 to 11.3 by axis. Of two sites it is on the one that is lowest at a charge of +2, by 0.18 eV in PBEsol. Its other charges were started only there, and on another site its levels may differ.", "The 4f electrons of Dy are held in the core, so any band edge, level or trapping that they would bring is left out.", "Only the nearest neighbours are listed, so longer bonds may be left out.", "The remaining notes are on the crystal's structure and ground state.", "The gap in r²SCAN is typically 20 to 30% too narrow, by our tests."], "caution": "Some of these results are doubtful; see the notes after them.", "values": {"host_band_gap_eV": 1.68, "stable_charges": [2, 1, 0], "further_charges_may_be_stable": true, "transition_levels": [{"charges": "+2/+1", "above_valence_band_eV": 1.62, "below_conduction_band_eV": 0.06}, {"charges": "+1/0", "above_valence_band_eV": null, "below_conduction_band_eV": null}], "formation_energy_with_fermi_level_at_valence_band_top_eV": {"+2": -0.08, "+1": 1.54, "0": null}, "formation_energy_with_fermi_level_in_mid_gap_eV": 1.6, "growth_for_these_energies": {"favours_the_defect": "most", "chemical_potentials_from_elements_at_0_K_eV": {"Dy": -3.39, "K": -1.57}, "in_equilibrium_with": ["solid SiP from the Materials Project", "solid DyP from the Materials Project"]}, "unpaired_electrons_outside_4f_shells": {"+2": 0, "+1": 1}}, "structure": {"cell": {"a": 10.17, "b": 10.169, "c": 21.15, "beta": 96.91}, "sites": [["K", "8f", 0.0791, 0.1877, 0.0678], ["K", "8f", 0.1703, 0.4371, 0.432], ["Si", "4e", 0, 0.0605, 0.25], ["Si", "4e", 0, 0.5643, 0.25], ["Si", "8f", 0.0311, 0.1876, 0.874], ["Si", "8f", 0.2191, 0.4376, 0.6265], ["Si", "8f", 0.2481, 0.1876, 0.75], ["P", "8f", 0.0786, 0.3129, 0.5637], ["P", "8f", 0.1019, 0.4306, 0.185], ["P", "8f", 0.1155, 0.0554, 0.6838], ["P", "8f", 0.1345, 0.1942, 0.3151], ["P", "8f", 0.1487, 0.3197, 0.8162], ["P", "8f", 0.1719, 0.0624, 0.9364]], "relaxed_in": "r²SCAN", "starting_structure": "a measured one from the Crystallography Open Database"}, "ground_state": {"method": "r²SCAN", "program": "our DFT code", "energy_above_hull_meV_per_atom": 0, "magnetic_order": "none"}, "notes_on_the_results": {"notes": ["Aligned by the mean electrostatic potential, HSE06's valence-band top lies 0.31 eV below r²SCAN's, and its conduction-band bottom 0.13 eV above r²SCAN's, whose gap is 1.24 eV with the supercell's settings. Unless it is said below, a deep level stays put while those edges move, so its depth changes by that edge's shift.", "The level (+1/0) isn't given: a further electron may well be held like the one before it, but this method can't show how deeply. It isn't known whether the defect can turn negative. At a charge of +1 the electron has a wide orbital made of the band's own states, so that electron's energy is counted from the conduction-band bottom, and moves with it from r²SCAN to HSE06.", "At a charge of +2, it has 4 P at 2.78 to 3.14 Å and 2 K at 3.75 Å, where K had 8 P at 3.29 to 3.60 Å and 2 K at 3.60 Å (of which 4 P are now 3.68 to 3.73 Å away), and lies 0.4 Å off the site. At a charge of +1, with one unpaired electron and 43% of the atoms' spin on one Dy, it has 6 P at 2.96 to 3.14 Å, 2 Si at 3.56 Å and 2 K at 3.77 Å, where K had 8 P at 3.29 to 3.60 Å and 2 K at 3.60 Å (of which 2 P are now 3.84 Å away), and lies 0.7 Å off the site.", "These further numbers aren't settled. By r²SCAN's own states, at +2, +1 and 0, (+1/0) lies 0.10 eV inside the conduction band. A carrier in a wide orbital is counted from its band edge there, and moves with it from r²SCAN to HSE06. The energy of so spread an electron depends on the cell. At its one k-point, the perfect crystal's lowest empty level lies 0.34 eV above the conduction-band bottom.", "These numbers aren't settled, and are only for information. With the Fermi level at the valence-band top, the formation energy came out at 3.18 eV or less at a charge of 0. A bound isn't a run's energy, but that of the next charge with a weakly bound carrier added.", "With the Fermi level less than 0.04 eV above the valence-band top its energy is below zero, so it would form until it had pushed the Fermi level back."]}, "run_times": {"this_property": ["Our DFT code, r²SCAN single point (48 atoms, 15 k-points): 9 s on 16 vCPUs (AMD EPYC).", "Our DFT code, HSE06 single point with band energies (48 atoms, 9 k-points, bands at 1 k-point): 3.2 min on 32 vCPUs (Intel Xeon).", "Our DFT code, r²SCAN single point with band energies (48 atoms, 18 k-points, bands at 4 k-points): 28 s on 4 vCPUs (Intel Xeon 6975P-C).", "Our DFT code, r²SCAN DFPT Γ-point phonons, permittivity and Born charges with their ground state (48 atoms, 24 k-points, further k-points of its own for the field's response): 5.1 min on 16 vCPUs (AMD EPYC).", "pydefect, finite-size charge corrections, 11 runs: 2 to 4 s each on 4 vCPUs (AMD EPYC), summing to 26 s.", "Its runs, timed or not, include those on the perfect crystal, and any on an element, but not those behind its hull of competing phases."]}}